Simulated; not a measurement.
{"formula": "MgIBr", "space_group": "C2/m", "property": "spin–orbit splittings at the band edges", "method": {"name": "r²SCAN with spin–orbit coupling", "program": "dft", "known_error": "In our tests on 11 semiconductors with no atom heavier than tellurium, r²SCAN's split-off energies were typically 5% under the measured ones (in Carrier and Wei, arXiv:cond-mat/0403409), while its gaps are usually too narrow, and its spin splittings have had only one test against measurement (Sakano et al., arXiv:1205.3005)."}, "notes": ["The bands, and so the gap, were made self-consistent with spin–orbit coupling, with no atom moved.", "The crystal has an inversion, which with time reversal keeps every level twofold, so no band's spins are split.", "Coordinates of k are in the reciprocal axes of the conventional cell.", "The remaining notes are on the crystal's structure and ground state.", "The gap of a halide in r²SCAN+rVV10 is typically 25 to 35% too narrow, by our tests.", "With spin–orbit coupling a gap in r²SCAN+rVV10 is usually too narrow, so it needn't be nearer the real one than the gap without."], "caution": "The crystal's structure or ground state is in some doubt; see the notes after the results.", "structure": {"cell": {"a": 14.616, "b": 4.017, "c": 6.878, "beta": 114.5}, "sites": [["Mg", "4i", 0.2498, 0, 0.2416], ["I", "4i", 0.3792, 0, 0.6953], ["Br", "4i", 0.1413, 0, 0.819]], "relaxed_in": "r²SCAN+rVV10", "starting_structure": "a calculated one from the Alexandria database"}, "values": {"r²SCAN_gap_without_the_coupling_eV": 4.44, "r²SCAN_gap_with_the_coupling_eV": 4.22, "valence_top_at": "Γ", "conduction_bottom_at": "Γ", "valence_spin_splitting_meV": 0, "valence_spin_splitting_coefficient_α_eV_Å": 0, "conduction_spin_splitting_meV": 0, "conduction_spin_splitting_coefficient_α_eV_Å": 0}, "ground_state": {"method": "r²SCAN+rVV10", "program": "dft", "energy_above_hull_meV_per_atom": 10, "magnetic_order": "none"}, "notes_on_the_results": {"notes": ["Without the coupling, the valence edge at the zone-boundary point k = (1, 0, 0) has three levels within 558 meV. With it, the second pair of levels there lies 380 meV lower than the first, and the third 654 meV lower. The closest fit to one threefold level has a split-off energy of 287 meV. That doesn't count as a value, since levels so far apart may be unrelated, and fit by chance.", "Without the coupling, the conduction edge isn't a threefold level that lies clear of the other bands, so it gets no split-off energy.", "The remaining notes are on the crystal's structure and ground state.", "Learned potentials relaxed some other structures of this formula and put them higher, and DFT didn't calculate them, so one may still be lower."]}, "run_times": {"this_property": ["r²SCAN single point, 2 runs (6 atoms): 6 s (48 k-points) and 12 s (243 k-points) on 4 vCPUs (Intel Xeon).", "r²SCAN single point with band energies, 2 runs (6 atoms, 48 k-points): 5 s (bands at 10 k-points) and 18 s (bands at 105 k-points) on 4 vCPUs (Intel Xeon).", "r²SCAN+SOC single point with band energies (6 atoms, 48 k-points, with a search for the band edges over many further k-points): 8 s on 16 vCPUs (Intel Xeon).", "Together these used 4.9 vCPU-minutes."]}}